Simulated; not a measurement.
{"formula": "Fe6NiPt", "space_group": "Cmmm", "property": "magnetocrystalline anisotropy and orbital moments", "method": {"name": "r²SCAN with spin–orbit coupling, in the projected form, by second variation, summed by tetrahedra, without the spins' canting", "program": "dft", "known_error": "On 20 ferromagnetic metals in our tests, given their measured structures and orders, it had the measured easy direction for 16 and the anisotropy constant within a factor of two for 10, but another order can reverse its sign. r²SCAN has no unique form for spins that can tilt. On 60 random magnets with small cells, in the DFT code but with smearing, older PAW data and coarser k-meshes, the spin–orbit part in its multicollinear form, which we trust less, differed from the projected form's by a median of 21%, and had the other sign for 6."}, "notes": ["These values belong to the calculated collinear order, which may well not be the real one, and another order would have others.", "The anisotropy field is 2K/M, the magnetic hardness is √(K/μ₀M²), and the bound on the energy product is for a coercivity as large as that field.", "With so heavy an element, second variation can be a third off a self-consistent result.", "The anisotropy is for 0 K, and includes the dipolar energy. We haven't tested the orbital moments against measurements.", "An element's sites are numbered as they come in the structure.", "The remaining notes are on the crystal's structure and ground state.", "r²SCAN puts the magnetic metals Cr, Fe and Co too low in energy beside many of their compounds, so one that has been made can seem unstable, most of all where that element is among its competing phases.", "r²SCAN can give a metal moments that are too large, or that the real one lacks, and can choose the wrong order."], "structure": {"cell": {"a": 5.998, "b": 8.136, "c": 4.044}, "sites": [["Fe", "4e", 0.25, 0.25, 0], ["Fe", "4h", 0.2369, 0, 0.5], ["Fe", "4j", 0, 0.2495, 0.5], ["Ni", "2a", 0, 0, 0], ["Pt", "2b", 0.5, 0, 0]], "relaxed_in": "r²SCAN", "starting_structure": "a calculated one from the Alexandria database"}, "values": {"anisotropy_constant_MJ_per_m3": 2.27, "anisotropy_energy_meV_per_magnetic_atom": 0.2, "easy_axis": "c", "hard_axis": "a", "direction_is_clear_of_the_k_point_error": true, "anisotropy_field_T": 2.6, "magnetic_hardness_parameter": 0.77, "bound_on_the_energy_product_kJ_per_m3": 966, "spin_magnetisation_T": 2.2, "orbital_moments_μB": {"spins along c": {"Fe1": 0.069, "Fe2": 0.067, "Fe3": 0.052, "Ni": 0.059, "Pt": 0.114}, "spins along b": {"Fe1": 0.065, "Fe2": 0.067, "Fe3": 0.051, "Ni": 0.061, "Pt": 0.117}}}, "ground_state": {"method": "r²SCAN", "program": "dft", "energy_above_hull_meV_per_atom": 44, "magnetic_order": "ferromagnetic"}, "notes_on_the_results": {"notes": ["Spin–orbit coupling is added to the collinear state by second variation. In r²SCAN the spin moments within atomic spheres are Fe1 3.09, Fe2 3.09, Fe3 2.78, Ni 0.98, Pt 0.54 μB. The magnetic atoms are taken to be those of Fe1, Fe2, Fe3 and Ni.", "The easiest direction is c. Spins along b cost 0.200 meV per magnetic atom more, and along a, the hardest, 0.300. The barrier between the first two is K = 2.27 MJ/m³, to within about 0.04 from the k-points and how they are summed.", "In meV per magnetic atom, the energy along b less that along c is made of +0.198 from spin–orbit coupling in second variation with smearing, +0.001 from removing the smearing and +0.001 from the dipolar fields between the atoms (without a sample's shape). Half the change in each element's spin–orbit energy is Fe +0.015, Ni −0.016, Pt +0.192. That splits what two elements cause together equally between them, and would add up to the first part if second order were exact.", "Orbital moments are means over a site's atoms, projected on orthogonalised (Löwdin) atomic orbitals, in second variation, and positive where parallel to the atom's spin.", "The dipolar part is summed over the spin density of the run without spin–orbit coupling. It leaves out each atom's field on itself, taking an atom to be all the points that lie nearest to it.", "In its projected form, r²SCAN sees the spin density only along the direction that is being tested, so a tilt of the spins away from that direction has no exchange field. Symmetry lets the spins cant when they lie along some of these directions. The projected form leaves out the energy of that canting, which can exceed the whole anisotropy, and reverse its sign.", "The finest k-mesh has 13,500 points. The directions' energies are summed on it by tetrahedra, which have no smearing but converge more slowly with the k-mesh. The density, the spin and orbital moments and the elements' shares have a Gaussian smearing of 0.1 eV. The PAW data and the cutoff, of 627 eV, are the defaults of the DFT code."]}, "run_times": {"this_property": ["r²SCAN single point (8 atoms, 500 k-points, spin-polarised): 31 s on 4 vCPUs (Intel Xeon).", "NumPy and SciPy, dipolar sum over the spin density: 3 s on 4 vCPUs (Intel Xeon).", "r²SCAN single point with force-theorem magnetic anisotropy, continued from the converged state, 2 runs (8 atoms, 500 k-points, spin-polarised): 6.7 min (4,000-point k-mesh for the non-self-consistent bands) and 14 min (13,500-point k-mesh for the non-self-consistent bands) on 4 vCPUs (Intel Xeon).", "Together these used 84 vCPU-minutes."]}}